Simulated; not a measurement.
{"formula": "Co2As2O7", "space_group": "Cm", "property": "lattice thermal conductivity", "of": {"temperature_K": 600}, "method": {"name": "the phonons' Boltzmann equation by relaxation times, with three-phonon and isotope scattering but none by spins, and wave-like tunnelling between branches, on forces from r²SCAN+U", "program": "The DFT code and phono3py 4.13, with our own scripts for the force constants", "known_error": "In our tests near 300 K, some in PBEsol, crystals that were too anharmonic for this method or had imaginary modes came out at 0.3 to 4 times the measured value."}, "notes": ["The crystal is taken as perfectly ordered, and any mixing of its elements on one kind of site, as in a solid solution, would usually lower the conductivity, and greatly if their masses differ widely.", "The forces are those of the antiferromagnetic state that was calculated, at 0 K. Heat that the spins carry is left out, and so is their scattering of phonons. That scattering would lower the lattice's part, above all where the spins are disordered. In our test at 300 K, MnF₂, MnO and MnTe, and NiO and Fe₂O₃ with a U, came out at 0.7 to 1.4 times their measured conductivities, but Cr₂O₃ at 3.4 times.", "An element's sites are numbered in the order in which the structure lists them.", "Wavevectors q are in the reciprocal axes of the conventional cell.", "The remaining notes are on the crystal's structure and ground state.", "In our tests on oxides, the gap in r²SCAN with a U missed measured ones by 0.5 eV on average, and was about as often too wide as too narrow.", "r²SCAN+U can choose the wrong magnetic order, or give one to a crystal that really has none."], "caution": "Some of these results are doubtful; see the notes after them.", "structure": {"cell": {"a": 6.539, "b": 8.54, "c": 4.79, "beta": 102.24}, "sites": [["Co", "4b", 0, 0.1922, 0], ["As", "2a", 0.252, 0, 0.6052], ["As", "2a", 0.7212, 0, 0.4146], ["O", "2a", 0.1162, 0, 0.2645], ["O", "2a", 0.5135, 0, 0.5775], ["O", "2a", 0.9117, 0, 0.715], ["O", "4b", 0.2248, 0.3377, 0.2201], ["O", "4b", 0.2534, 0.168, 0.7908]], "relaxed_in": "r²SCAN+U (U = 2.3 eV on Co)", "starting_structure": "a calculated one from the Materials Project"}, "values": {"conductivity_W_per_m_K": null}, "ground_state": {"method": "r²SCAN+U", "program": "dft", "energy_above_hull_meV_per_atom": 19, "magnetic_order": "antiferromagnetic"}, "notes_on_the_results": {"notes": ["Those differ slightly, which adds to the error of any difference between the runs, and can by itself fail a check.", "The conductivity isn't settled, since the fitted force constants give imaginary phonons, among them one of 24i cm⁻¹ at q = (1/3, 0, 1/4) (in the Brillouin zone of Cm), with 74% of its kinetic energy on O (56% on O2) and 16% on As (11% on As1), so the crystal may be unstable at 0 K in this method, though the error from the fit or the k-points can be as large in a soft mode.", "With the imaginary modes simply left out, phono3py gives 1.1 W/(m K) at 600 K, as a mean over directions, with principal values from 1.0 to 1.3. That is by relaxation times and tunnelling, and without four-phonon scattering. It may be far off, and counts as no value. In our test in DFT, five real crystals with modes of up to 110i cm⁻¹ came out at 0.3 to 1.9 times their measured conductivities.", "A separate calculation of its harmonic spectrum, by frozen waves, found no imaginary mode at its own wavevectors.", "The remaining notes are on the crystal's structure and ground state.", "The crystal's relaxation began in space group P1 with 11 atoms in the primitive cell, and ended within 0.03 Å of the higher symmetry of space group Cm.", "Another structure of this formula, a measured one (COD 2104872) in space group P-1, lies 6 meV per atom below the crystal."]}, "run_times": {"this_property": ["Drawing of randomly displaced supercells: 2 s on 4 vCPUs (Intel Xeon).", "r²SCAN+U single point, 70 runs (spin-polarised): from 25 s (66 atoms, 4 k-points) to 16 min (110 atoms, 2×2×2 k-mesh) on 16 vCPUs, summing to 5.4 h.", "r²SCAN+U single point, with its SCF unconverged, 3 runs (110 atoms, spin-polarised): from 8.7 min (4 k-points) to 35 min (2×2×2 k-mesh) on 16 vCPUs, summing to 70 min.", "r²SCAN+U single point, 3 runs (110 atoms, spin-polarised): from 32 min (4 k-points) to 69 min (2×2×2 k-mesh) on 32 vCPUs (Intel Xeon), summing to 2.5 h.", "r²SCAN+U single point (66 atoms, 4 k-points, spin-polarised): 17 min on 16 vCPUs (Intel Xeon).", "PBEsol+U single point, 4 runs (22 atoms, spin-polarised): from 27 s (24 k-points, light settings) to 70 s (40 k-points) on 4 vCPUs (Intel Xeon), summing to 3.0 min.", "PBEsol+U search for the lowest filling of the orbitals, 2 runs (22 atoms, 12 k-points, spin-polarised, light settings): 41 s to 2.2 min each on 4 vCPUs (Intel Xeon).", "PBEsol+U relaxation, 2 runs (22 atoms, spin-polarised): 56 s (168 k-points, 2 steps) and 60 s (40 k-points, 9 steps) on 16 vCPUs (Intel Xeon).", "PBEsol+U single point with band energies, 2 runs (22 atoms, 168 k-points, spin-polarised): 30 s (bands at 29 k-points) and 1.8 min (bands at 143 k-points) on 16 vCPUs.", "PBEsol+U DFPT permittivity and Born charges with their ground state (22 atoms, 75 k-points, 144-point k-mesh for the field's response in a reduced basis, spin-polarised): 13 min on 16 vCPUs (Intel Xeon).", "phono3py, harmonic phonons, after a fit of force constants to given forces (11 atoms, 770 q-points): 2.3 min on 16 vCPUs (AMD EPYC).", "phono3py, phonon Boltzmann transport by relaxation times with three-phonon scattering, after a fit of force constants to given forces (11 atoms, 770 q-points): 4.7 min on 16 vCPUs (AMD EPYC).", "Together these used 196 vCPU-hours."]}}